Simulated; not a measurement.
{"formula": "TiVCr", "space_group": "Amm2", "property": "orbital make-up of the electronic states", "method": {"name": "r²SCAN, with Löwdin's projections of the states", "program": "our DFT code", "known_error": "In our tests on 61 crystals, our DFT code and VASP agreed within 0.05 eV on a centre and 1 point on a share nine times in ten, but another choice of orbitals often changes a share by 10 to 60% of itself, and typically moves a centre by 0.1 eV, or by 0.3 for an early metal's d and 0.7 for a metal's p."}, "notes": ["Our DFT code projects the states on free atoms' orbitals, made orthogonal by Löwdin's method, and our own script averages over energy, so counts and shares are approximate.", "A shell's centre is the mean energy of the middle 80% of its filled states, over all its element's atoms, and its marks are the means around their 10% and 90% points. Its count includes its share of the bonds, so a formally empty shell has one too.", "Energies are from the Fermi level, and states are counted down to −17 eV. A shell may have gaps between its marks, so its centre is a mean and needn't be a level. Weight in a distant band can pull a mark far out, and the centre too.", "Densities of states are of both spins, and are converged to about 5%, except beside narrow peaks and in dips. Those at the Fermi level are averaged over about 0.1 eV, so beside a steep edge they take in its tail.", "The rest of the states lies in shells that aren't named, such as most elements' outer s, or in no orbital, as between the atoms. Most metals' empty p shells aren't projected on, so their neighbours' counts and shares take in part of that weight.", "The remaining notes are on the crystal's structure and ground state.", "r²SCAN puts the magnetic metals Cr, Fe and Co too low in energy beside many of their compounds, so one that has been made can seem unstable, most of all where that element is among its competing phases."], "caution": "The crystal's structure or ground state is in some doubt; see the notes after the results.", "values": {"filled_shells": {"Ti 3d": {"electrons_per_atom": 2.8, "centre_eV": -1.03, "lower_mark_eV": -2.8, "upper_mark_eV": -0.1}, "V 3d": {"electrons_per_atom": 4.0, "centre_eV": -1.27, "lower_mark_eV": -2.9, "upper_mark_eV": -0.3}, "Cr 3d": {"electrons_per_atom": 5.3, "centre_eV": -1.51, "lower_mark_eV": -3.0, "upper_mark_eV": -0.4}}, "states_at_the_fermi_level_per_eV_per_atom": 1.24, "mean_states_per_eV_per_atom_in_ranges_from_the_fermi_level": {"−1.5 to 0 eV": 1.79, "−0.3 to 0 eV": 1.89, "0 to 0.3 eV": 0.7, "0 to 1.5 eV": 0.86}, "shares_at_the_fermi_level_percent": {"Ti 3d": 36, "V 3d": 27, "Cr 3d": 22, "the rest": 15}, "states_at_the_fermi_level_per_eV_per_atom_of_its_element": {"Ti 3d": 1.36, "V 3d": 0.99, "Cr 3d": 0.81}}, "structure": {"cell": {"a": 7.729, "b": 5.001, "c": 8.739}, "sites": [["Ti", "4c", 0.1927, 0, 0], ["Ti", "4c", 0.3162, 0, 0.3324], ["V", "2a", 0, 0, 0.4974], ["V", "2b", 0.5, 0, 0.836], ["V", "4d", 0, 0.2473, 0.2499], ["Cr", "4c", 0.256, 0, 0.6633], ["Cr", "4e", 0.5, 0.2443, 0.0802]], "relaxed_in": "r²SCAN", "starting_structure": "a guess, made by putting other elements into another crystal's structure, and relaxing or resizing it with learned potentials"}, "ground_state": {"method": "r²SCAN", "program": "our DFT code", "energy_above_hull_meV_per_atom": 83, "magnetic_order": "antiferromagnetic", "kind_of_order_is_decided_in_this_method": false}, "notes_on_the_results": {"notes": ["Within 1.5 eV of the Fermi level the density of states, per eV and atom and averaged over about 0.1 eV, is highest (2.14) at −0.40 eV. It stays above half of that from −1.78 to +0.03 eV, which reaches beyond those 1.5 eV. Within 1.5 eV of the Fermi level it is lowest (0.46) at +0.40 eV.", "The remaining notes are on the crystal's structure and ground state.", "The magnetic order is undecided, since the lowest states are too close to rank with confidence. DFT often gives a metal weak moments that the real one lacks, so this one's may not be real."]}, "run_times": {"this_property": ["Our DFT code, r²SCAN single point with density of states (24 atoms, 140 k-points, 936-point k-mesh for the density of states, spin-polarised): 15 min on 16 vCPUs (Intel Xeon)."]}}